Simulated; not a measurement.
{"formula": "K2PmErTe4", "space_group": "P2/m", "property": "band gap", "method": {"name": "HSE06, without phonons or spin–orbit coupling, but for the values that name the coupling", "program": "our DFT code", "known_error": "In our tests on six semiconductors with 4f electrons in the core, HSE06's gap was narrower than the measured one, mostly an edge of absorption, by 0.35 eV on average and by up to 0.6."}, "notes": ["Real 4f levels can lie within the gap, and absorb light below it.", "Coordinates of k are in the reciprocal axes of the conventional cell.", "The remaining notes are on the crystal's structure and ground state.", "Pm and Er are calculated as trivalent, with their 4f electrons held in the core, so those moments and levels are left out. Their PAW files are pslibrary's, regenerated with an added f projector that was set by agreement with VASP.", "The ground state's values with spin–orbit coupling are our DFT code's without it, plus the changes that VASP finds in r²SCAN, since our DFT code can't add it with our PAW files that hold 4f electrons in the core."], "caution": "The crystal's structure or ground state is in some doubt; see the notes after the results.", "structure": {"cell": {"a": 7.777, "b": 4.487, "c": 8.509, "beta": 107.72}, "sites": [["K", "1a", 0, 0, 0], ["K", "1e", 0.5, 0.5, 0], ["Pm", "1f", 0, 0.5, 0.5], ["Er", "1g", 0.5, 0, 0.5], ["Te", "2m", 0.2457, 0, 0.7151], ["Te", "2n", 0.2701, 0.5, 0.2888]], "relaxed_in": "r²SCAN+rVV10", "starting_structure": "a calculated one from the Alexandria database"}, "values": {"band_gap_eV": 1.86, "gap_type": "direct", "valence_top_at": "Γ", "conduction_bottom_at": "Γ", "least_direct_gap_eV": 1.86, "band_gap_with_spin_orbit_eV": 1.56, "least_direct_gap_with_spin_orbit_eV": 1.56}, "ground_state": {"method": "r²SCAN+rVV10", "program": "our DFT code", "energy_above_hull_meV_per_atom": 3, "band_gap_eV": 1.51, "band_gap_with_spin_orbit_eV": 1.21, "magnetic_order_without_4f_moments": "none"}, "notes_on_the_results": {"notes": ["The conduction bands are as low at the zone-boundary point k = (0.5, 0.5, −0.5), to within 0.01 eV.", "The gap with spin–orbit coupling is HSE06's, less the 0.30 eV that the coupling takes from the gap in VASP's r²SCAN on this structure. That is only an estimate, and may be too wide, since VASP's band edges weren't searched for. The least direct gap with it is estimated in the same way. The coupling can't be added in our DFT code, since our PAW files with 4f electrons in the core are only scalar-relativistic.", "The remaining notes are on the crystal's structure and ground state.", "The ground state's band edges weren't searched for again with spin–orbit coupling, so its gap with that may be too wide."]}, "run_times": {"this_property": ["Our DFT code, HSE06 single point with band energies (8 atoms, 45 k-points, bands at 4 k-points): 2.9 min on 16 vCPUs (Intel Xeon)."]}}